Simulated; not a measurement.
{"formula": "BaFe3Ge2", "space_group": "P6_3/mmc", "property": "electric field gradients and quadrupole couplings", "method": {"name": "r²SCAN", "program": "dft", "known_error": "In our tests on 74 crystals, none a known magnet or with a U, 83 quadrupole couplings lay typically 10% from the measured ones, but small ones can be far off, and in four salts with nearly degenerate d orbitals Fe's Mössbauer splittings were mostly 1.6 to 3 times too large."}, "notes": ["The gradients are for atoms at rest. Vzz is the tensor's principal value of largest size. A coupling is the size of eQVzz/h, for the isotope's tabulated quadrupole moment Q (Stone, IAEA, INDC(NDS)-0833, 2021). A site's number counts its element's sites in the structure's order.", "The gradients are those of the magnetic state, whose order, uneven filling of the orbitals or slight distortion can give a site a gradient or an asymmetry that the structure's symmetry forbids. Where it makes a site's atoms differ, the largest is given. An NQR line leaves out the hyperfine field of that order, which would split it.", "The remaining notes are on the crystal's structure and ground state.", "r²SCAN puts the magnetic metals Cr, Fe and Co too low in energy beside many of their compounds, so one that has been made can seem unstable, most of all where that element is among its competing phases.", "r²SCAN can give a metal moments that are too large, or that the real one lacks, and can choose the wrong order."], "caution": "Some of these results are doubtful; see the notes after them.", "structure": {"cell": {"a": 4.084, "c": 15.795}, "sites": [["Ba", "2b", 0, 0, 0.25], ["Fe", "2a", 0, 0, 0], ["Fe", "4f", "1/3", "2/3", 0.0576], ["Ge", "4f", "1/3", "2/3", 0.5993]], "relaxed_in": "r²SCAN", "starting_structure": "a calculated one from the Alexandria database"}, "values": {"sites": {"Ba": {"Vzz_1e21_V_per_m2": -10.7, "asymmetry": 0.0, "Vzz_axis": "along c", "isotope": "137Ba", "quadrupole_coupling_size_MHz": 60.9, "highest_NQR_line_MHz": 30.5}, "Fe1": {"Vzz_1e21_V_per_m2": 4.89, "asymmetry": 0.0}, "Fe2": {"Vzz_1e21_V_per_m2": 4.75, "asymmetry": 0.0}, "Ge": {"Vzz_1e21_V_per_m2": -0.38, "asymmetry": 0.0, "isotope": "73Ge", "quadrupole_coupling_size_MHz": 1.8, "highest_NQR_line_MHz": 0.299}}}, "ground_state": {"method": "r²SCAN", "program": "dft", "energy_above_hull_meV_per_atom": 105, "magnetic_order": "antiferromagnetic"}, "notes_on_the_results": {"notes": ["At Fe1, Fe2 and Ge, a coarser mesh of k-points may change the gradient by up to a quarter, or by 0.04 × 10²¹ V/m² where it is small."]}, "run_times": {"this_property": ["r²SCAN single point with electric field gradients, 2 runs (12 atoms, spin-polarised): 42 s (1,024 k-points) and 54 s (576 k-points) on 16 vCPUs (AMD EPYC)."]}}